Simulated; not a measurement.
{"material": "amorphous In₇₈Ge₂₂ oxide", "family": "amorphous oxide semiconductors", "design": {"base": "In", "second": "Ge", "second_percent": 22, "third": null, "third_percent": 0, "fourth": null, "fourth_percent": 0}, "nominal_atomic_percent": {"Ge": 8.43, "In": 29.89, "O": 61.69}, "method": "One cell of this glass, which learned potentials quenched from the melt and DFT then relaxed. One cell's values scatter about the glass's. Springs kept the hot anions from pairing. So fast a quench leaves more disorder than a real glass has, and the composition may really crystallise or unmix. VASP then calculated the cells in r²SCAN+rVV10 at one k-point, without spin. A cell counts as relaxed if no force is over 0.15 eV/Å. A learned potential proposes how the ions follow a strain or a field, and directions in which it slides are pinned. That can leave one cell's modulus a fifth too high. The moduli are Voigt's averages, an upper bound. Neighbours are counted within 1.32 times the cation's usual distance to its three nearest anions, and their means are over the cations. The mean bond length averages each kind of bond's median. The formation energy is from the elements' crystals and molecules, whose runs had their own cutoff and k-meshes, with no correction. The electrons' responses are plain r²SCAN's. The spectrum is of independent electrons on a finer mesh, with the empty bands raised by HSE06's shift. Tauc's line is fitted where α is 30,000 to 200,000 per cm, and no gap is given where it ends well below the cells' lowest transitions. The index is at 633 nm, from ε∞ in a finite field, with that spectrum's dispersion.", "check_against_measurements": {"summary": "Against measurements on dense films and bulk glasses of oxides and oxynitrides, this method's mean error, and its root-mean-square error in a change, were: density 1% low and 5% (45 cases); Young's modulus 18% low and 21% (29 cases); index 1% high and 3% (34 cases); dielectric constant κ 3% low and 37% (76 cases); Tauc gap 13% low and 23% (31 cases, and 1 with no value). Over amorphous materials of all sorts, they were 1% high and 2% for 50 bond lengths, and 1% high and 13% for 53 coordination numbers. No formation energy or thermal conductivity was compared.", "properties": {"density": {"bar": "met", "least_change_taken_as_resolved": "12%"}, "Young's modulus": {"bar": "missed, with an error in a change of 21% (23% among films), against a bar of 11% and 64% for predicting no change", "least_change_taken_as_resolved": "26%"}, "refractive index": {"bar": "missed, with an error in a change of 4.1% among films, against a bar of 3.5% and 19% for predicting no change", "least_change_taken_as_resolved": "7%"}, "dielectric constant κ": {"bar": "missed, with an error in a change of 37% (45% among films), against a bar of 15% and 90% for predicting no change", "least_change_taken_as_resolved": "57%"}, "mean bond length": {"bar": "missed, with an error in a change of 2.7% among films, against a bar of 2% and 22% for predicting no change", "least_change_taken_as_resolved": "4%"}, "mean coordination number": {"bar": "missed, with an error in a change of 13% (15% among films), against a bar of 10% and 69% for predicting no change", "least_change_taken_as_resolved": "17%"}}}, "atoms_in_the_cell": {"Ge": 8, "In": 30, "O": 61}, "density_g_per_cm3": 6.394, "youngs_modulus_gpa": 100.508, "mean_coordination": 5.395, "mean_bond_length_angstrom": 2.095, "formation_energy_ev_per_atom": -1.779, "bulk_modulus_gpa": 100.809, "shear_modulus_gpa": 37.677, "failures": [], "structure_from_the_learned_potential": {"cubic_cell_side_angstrom": 10.937, "positions_angstrom": {"Ge": [[8.199, 0.9, 2.673], [3.952, 10.572, 6.88], [4.457, 1.557, 1.734], [4.086, 5.919, 1.285], [7.673, 4.144, 6.037], [7.809, 6.656, 0.696], [1.46, 9.255, 8.879], [1.263, 6.23, 3.395]], "In": [[6.765, 9.385, 9.182], [6.778, 3.88, 1.623], [10.089, 7.178, 8.974], [10.522, 2.447, 4.429], [10.459, 4.58, 0.476], [3.802, 7.17, 7.23], [1.839, 3.529, 2.485], [3.399, 8.981, 2.892], [5.274, 1.198, 9.938], [10.04, 2.87, 8.135], [1.404, 8.874, 5.547], [9.296, 5.154, 3.502], [3.542, 9.273, 10.733], [6.537, 9.368, 1.65], [9.705, 10.528, 7.005], [6.397, 9.923, 5.012], [3.253, 1.165, 4.408], [6.679, 1.541, 7.292], [9.155, 0.994, 10.465], [6.082, 6.718, 3.944], [5.671, 4.817, 9.118], [1.811, 2.308, 7.048], [0.271, 7.997, 0.9], [1.554, 1.488, 10.479], [0.585, 10.833, 2.539], [7.589, 7.224, 7.064], [2.22, 4.618, 9.448], [4.568, 4.3, 6.037], [0.248, 5.592, 6.192], [9.184, 8.498, 3.889]], "O": [[7.306, 0.551, 9.274], [2.013, 9.326, 1.274], [7.575, 2.482, 2.995], [5.011, 10.8, 8.23], [0.728, 4.103, 7.613], [10.542, 3.68, 2.619], [0.15, 8.752, 9.938], [7.454, 8.073, 5.156], [3.825, 2.717, 2.859], [10.335, 9.561, 5.221], [9.422, 6.802, 10.929], [3.88, 5.155, 7.97], [6.245, 3.073, 5.724], [7.696, 10.927, 6.358], [6.811, 5.367, 10.765], [0.05, 0.718, 0.668], [9.487, 6.239, 7.28], [9.475, 4.076, 5.372], [10.446, 6.712, 4.338], [7.958, 0.276, 1.051], [0.285, 6.203, 1.905], [2.727, 5.49, 2.333], [3.505, 1.146, 0.329], [3.997, 5.096, 10.678], [7.676, 7.431, 2.4], [6.804, 5.264, 7.233], [1.44, 3.511, 0.413], [0.606, 5.822, 9.925], [1.384, 1.746, 3.486], [4.634, 0.115, 2.695], [3.621, 8.993, 6.221], [0.577, 9.395, 7.432], [1.323, 4.793, 4.413], [10.259, 9.17, 2.268], [7.449, 5.25, 4.559], [8.487, 5.07, 1.591], [2.443, 0.397, 6.537], [8.607, 8.743, 8.222], [1.696, 7.012, 6.628], [9.536, 3.11, 10.193], [8.2, 2.997, 7.343], [5.404, 10.123, 10.872], [5.803, 7.865, 8.024], [7.095, 8.169, 0.011], [2.058, 7.683, 3.849], [4.965, 0.383, 5.588], [5.529, 2.778, 8.633], [7.542, 10.289, 3.331], [2.839, 8.124, 9.074], [5.786, 2.277, 0.802], [10.823, 1.688, 6.335], [10.228, 0.798, 8.706], [5.472, 5.416, 2.289], [5.37, 8.668, 3.474], [2.461, 2.566, 8.975], [4.184, 7.679, 1.181], [2.158, 10.269, 3.987], [4.654, 6.24, 5.408], [9.758, 0.82, 3.423], [3.18, 2.89, 5.64], [2.31, 10.632, 9.505]]}}, "structure_relaxed_by_dft": {"cubic_cell_side_angstrom": 10.911, "positions_angstrom": {"Ge": [[8.186, 0.898, 2.674], [3.946, 10.524, 6.893], [4.436, 1.594, 1.762], [4.08, 5.911, 1.269], [7.657, 4.123, 6.009], [7.792, 6.633, 0.673], [1.452, 9.263, 8.861], [1.257, 6.212, 3.391]], "In": [[6.744, 9.364, 9.153], [6.762, 3.875, 1.605], [10.1, 7.188, 8.927], [10.527, 2.441, 4.411], [10.438, 4.588, 0.451], [3.792, 7.148, 7.208], [1.844, 3.524, 2.461], [3.385, 8.975, 2.883], [5.245, 1.197, 9.93], [10.004, 2.875, 8.107], [1.396, 8.858, 5.532], [9.277, 5.139, 3.483], [3.541, 9.249, 10.7], [6.548, 9.339, 1.642], [9.684, 10.525, 6.98], [6.353, 9.889, 5.018], [3.252, 1.152, 4.406], [6.636, 1.531, 7.255], [9.122, 0.993, 10.433], [6.061, 6.708, 3.932], [5.651, 4.804, 9.071], [1.811, 2.273, 7.052], [0.278, 7.97, 0.896], [1.535, 1.495, 10.454], [0.586, 10.797, 2.526], [7.575, 7.194, 7.052], [2.225, 4.604, 9.413], [4.545, 4.277, 5.986], [0.254, 5.568, 6.18], [9.156, 8.476, 3.883]], "O": [[7.285, 0.55, 9.252], [2.006, 9.317, 1.273], [7.579, 2.495, 2.984], [4.967, 10.709, 8.28], [0.744, 4.085, 7.606], [10.531, 3.665, 2.614], [0.146, 8.767, 9.932], [7.425, 8.044, 5.148], [3.846, 2.804, 2.861], [10.3, 9.538, 5.207], [9.404, 6.783, 10.872], [3.86, 5.126, 7.923], [6.224, 3.053, 5.679], [7.671, 10.884, 6.35], [6.787, 5.342, 10.722], [0.028, 0.729, 0.672], [9.462, 6.176, 7.283], [9.462, 4.06, 5.366], [10.43, 6.692, 4.342], [7.951, 0.248, 1.053], [0.254, 6.181, 1.908], [2.7, 5.498, 2.297], [3.472, 1.165, 0.368], [3.993, 5.081, 10.638], [7.661, 7.416, 2.384], [6.786, 5.24, 7.207], [1.431, 3.517, 0.39], [0.643, 5.851, 9.904], [1.41, 1.729, 3.439], [4.558, 0.173, 2.778], [3.675, 8.961, 6.163], [0.554, 9.352, 7.416], [1.341, 4.767, 4.412], [10.226, 9.136, 2.259], [7.429, 5.232, 4.53], [8.476, 5.052, 1.569], [2.421, 0.353, 6.556], [8.589, 8.717, 8.197], [1.693, 7.001, 6.612], [9.502, 3.114, 10.164], [8.169, 2.962, 7.316], [5.384, 10.123, 10.909], [5.78, 7.817, 8.019], [7.07, 8.145, 10.897], [2.053, 7.672, 3.831], [4.98, 0.422, 5.65], [5.501, 2.76, 8.605], [7.5, 10.281, 3.346], [2.836, 8.123, 9.026], [5.789, 2.253, 0.813], [10.804, 1.667, 6.312], [10.234, 0.803, 8.695], [5.464, 5.413, 2.279], [5.351, 8.663, 3.458], [2.495, 2.546, 8.961], [4.182, 7.672, 1.164], [2.137, 10.238, 4.004], [4.621, 6.22, 5.373], [9.749, 0.812, 3.423], [3.163, 2.855, 5.631], [2.312, 10.629, 9.498]]}}, "run_times": ["melt and quench on the learned potential PET-MAD-S 1.6 (with VASP's single points, to correct its pressure), 6 runs (99 to 102 atoms): 2,870 to 4,534 s each on 16 vCPUs (AMD EPYC, Intel Xeon).", "r²SCAN+rVV10 relaxation in VASP, 6 runs (99 to 102 atoms): 717 to 3,233 s each on 16 vCPUs (AMD EPYC, Intel Xeon).", "r²SCAN response to a field in VASP, 4 runs (99 to 102 atoms): 1,548 to 3,056 s each on 16 vCPUs (AMD EPYC, Intel Xeon).", "r²SCAN+rVV10 force constants in VASP, 4 runs (99 to 102 atoms): 1,427 to 2,346 s each on 16 vCPUs (AMD EPYC, Intel Xeon).", "r²SCAN+rVV10 elastic constants in VASP, 6 runs (99 to 102 atoms): 2,027 to 3,899 s each on 16 vCPUs (AMD EPYC, Intel Xeon).", "HSE06 levels in VASP, 4 runs (99 to 102 atoms): 296 to 429 s each on 16 vCPUs (AMD EPYC, Intel Xeon).", "r²SCAN optical spectrum in VASP, 4 runs (99 to 102 atoms): 1,671 to 2,185 s each on 16 vCPUs (AMD EPYC, Intel Xeon)."]}